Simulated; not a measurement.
{"formula": "BaNbSbO6", "space_group": "P-31c", "property": "point defect", "of": {"defect": "Nb vacancy"}, "method": {"name": "r²SCAN supercell at one k-point, searched from several starting structures in PBEsol, corrected for its size, and set against HSE06's band edges", "program": "VASP 6.6.1, with our DFT code for the band edges and the permittivity, and pydefect 0.10.1 for the correction"}, "notes": ["Charges from +3 to −5 were calculated, in a supercell of 72 atoms whose images lie 10.7 Å apart. There, at one mean-value k-point, away from Γ, VASP relaxed 71 defect structures with PBEsol, and then, with r²SCAN, the best at each charge that the defect held. A relaxation stops, often at its first step in the second functional, once it is predicted to gain under 4 meV more in the first or 8 meV in the second, and that gain is counted. One that runs out of steps may have up to 50 meV left. The size correction (after Kumagai and Oba) uses a static permittivity of 12.2 to 15.5 by axis.", "O₂ is taken as no richer than at 1000 K and 1 bar, and all else is at 0 K.", "The remaining notes are on the crystal's structure and ground state.", "In a wide-gap oxide of Ti, V, Nb, Ta, Mo or W, the gap in r²SCAN is typically 0 to 15% below the measured edge of absorption, by our tests."], "caution": "Some of these results are doubtful; see the notes after them.", "structure": {"cell": {"a": 5.368, "c": 11.401}, "sites": [["Ba", "2b", 0, 0, 0], ["Nb", "2c", "1/3", "2/3", 0.25], ["Sb", "2d", "2/3", "1/3", 0.25], ["O", "12i", 0.0012, 0.393, 0.6523]], "relaxed_in": "r²SCAN", "starting_structure": "a calculated one from the Alexandria database"}, "values": {"host_band_gap_eV": 4.21, "stable_charges": null, "transition_levels": [{"charges": "+1/0", "above_valence_band_eV": null, "below_conduction_band_eV": null}, {"charges": "0/-1", "above_valence_band_eV": 2.3, "below_conduction_band_eV": 1.91}, {"charges": "-1/-2", "above_valence_band_eV": 3.08, "below_conduction_band_eV": 1.12}, {"charges": "-2/-3", "above_valence_band_eV": 3.14, "below_conduction_band_eV": 1.06}, {"charges": "-3/-5", "above_valence_band_eV": 3.99, "below_conduction_band_eV": 0.21}], "growth_for_these_energies": {"favours_the_defect": "most", "chemical_potentials_from_elements_at_0_K_eV": {"Nb": -7.82}, "in_equilibrium_with": ["the phases into which the crystal would decompose, in its place", "O₂ gas at 1000 K and 1 bar", "solid BaNb₂O₆ from the Materials Project", "solid Ba₅Nb₄O₁₅ from the Materials Project"]}, "opposite_growth": {"chemical_potentials_from_elements_at_0_K_eV": {"Nb": -4.71}, "in_equilibrium_with": ["the phases into which the crystal would decompose, in its place", "elemental Sb", "solid BaNb₂O₆ from the Materials Project", "solid BaSb₂O₆ from the Materials Project"], "adds_to_formation_energy_eV": 3.11}, "unpaired_electrons": {"+1": 0, "0": 1, "-1": 0, "-2": 1, "-3": 0, "-5": 0}, "capture_of_a_carrier": {"charge_before": -1, "captures": "hole", "zero_phonon_line_eV": 2.3, "relaxation_energy_eV": 1.17, "mean_phonon_energy_meV": 42, "huang_rhys_factor": null, "classical_barrier_to_nonradiative_capture_eV": 0.27, "emission_peak_if_radiative_eV": 1.13, "emission_width_at_300_K_eV": 0.64}}, "ground_state": {"method": "r²SCAN", "program": "our DFT code", "energy_above_hull_meV_per_atom": 47, "magnetic_order": "none"}, "notes_on_the_results": {"notes": ["Aligned by the mean electrostatic potential, HSE06's valence-band top lies 0.77 eV below r²SCAN's, and its conduction-band bottom 0.35 eV above r²SCAN's, whose gap is 3.08 eV with the supercell's settings. These values leave out spin–orbit coupling, which hardly changes the ground state's gap. Unless it is said below, a deep level stays put while those edges move, so its depth changes by that edge's shift.", "The level (−3/−5) takes more than one electron at once (negative U), and there the charge −4 lies 0.17 eV higher.", "At a charge of −5, its 6 nearest O (at first 2.00 Å away) move by 0.2 to 0.5 Å outwards. At a charge of −3, one O atom nearby moves 1.0 Å, and then has 1 O at 1.49 Å, while 7 other O atoms move 0.5 to 0.8 Å. At a charge of −2, with one unpaired electron and 89% of the atoms' spin on four O, one O atom nearby moves 1.0 Å, and then has 1 O at 1.43 Å, while 6 other O atoms move 0.5 to 0.8 Å. At a charge of −1, one O atom nearby moves 1.8 Å, into the empty site, and then has 2 O at 1.47 to 1.51 Å. At a charge of 0, with one unpaired electron and 79% of the atoms' spin on two O, one O atom nearby moves 1.8 Å, and then has 2 O at 1.32 to 1.43 Å, while one other O atom moves 0.9 Å.", "At a charge of +1 it or the atoms near it can rearrange, but the best such structure that was found misses being stable by 0.15 eV where it comes nearest: one O atom nearby moves 1.9 Å, and then has 2 O at 1.37 to 1.45 Å, while 2 other O atoms move 0.9 to 1.0 Å, and 4 atoms have between them formed 3 O–O bonds of 1.37 to 1.56 Å.", "These energies put the crystal 47 meV per atom above its competing phases of other formulas, so it is taken as level with them, which narrows the chemical potentials' range or fixes them.", "At a charge of −1 the defect can capture a hole from the valence-band top, which frees 2.30 eV. The atoms then move, by 9.5 amu^½ Å in mass-weighted distance, and give 1.17 eV to phonons, so the emission peaks at 1.13 eV. Of that relaxation, 0.37 eV is the correction for the cell's size, mostly for the ions' polarisation beyond it. The motion and its forces are only those within the cell. By the forces that set off that motion, the phonons' mean energy is 42 meV, and so the Huang–Rhys factor is 28. That makes the band 0.52 eV wide at half its height in the cold, and 0.64 eV at 300 K. The two states' parabolas cross 0.27 eV up, which is the classical barrier to capture without light. Any error in HSE06's gap passes into these energies. Stiff modes rule the phonons' mean energy, and far softer ones the atoms' motion, so that Huang–Rhys factor can't be trusted. The hole is taken from its band's edge, though by this method it first traps itself in this crystal, by 0.80 eV, which would lower the zero-phonon line by as much. In our tests in GaN, this method's emission peaks were 0.15 to 0.9 eV too low.", "At a charge of 0 at least one starting structure didn't settle, or rearranged the whole cell, and is left out. At a charge of −3 or above, the vacancy's holes can bond the anions around it in many ways. So further starting structures brought those anions together, or moved one towards the empty site. The most promising new structures, if any, were also relaxed in r²SCAN, and count where it finds them clearly lower. A still lower one isn't ruled out. That near the conduction-band bottom, and at so high a charge, (−3/−5) may not lie in the gap at all, given the error of the correction for the cell's size. At a charge of −5 the correction for the cell's size is 5.2 eV. It takes the charge as a point, and hasn't been tested here at so high a charge, so what rests on that state is less sure than usual. Not every starting structure settled in the search for a distortion that traps a hole at a charge of −5, so a lower state at a charge of −4 may have been missed.", "These further numbers aren't settled. At a charge of −4 the search for a trapped hole found one that is bound by 4.20 eV, but its level reached the gap's other edge, where this method can't follow it.", "At a charge of +2, but for the move of the valence-band top to HSE06's, holes are bound hardly more deeply than in the perfect crystal, if at all, and may lie on the host. So that charge isn't counted. The closed shell at a charge of +1 came out unstable beside a stable open one, from whose structure it wasn't started. So a lower form or spin of it may have been missed, and its energy and levels aren't settled. That charge may be the lowest in mid-gap, so the energy there isn't settled. With the Fermi level at the conduction-band bottom, Sb on Nb's site and a distant vacancy of Sb together cost 3.4 eV less, so there this vacancy may turn into such a pair. Whether a charge more positive than +1 is stable isn't known, since that turns on an energy that this method can't give.", "These numbers aren't settled, and are only for information. The charges that came out stable are +3, +2, 0, −1, −2, −3 and −5. With the Fermi level at the valence-band top, the formation energy came out at 2.96 eV at a charge of +3, 4.04 eV at +2 and 5.60 eV at +1. Counted from the valence-band top, the runs put the level (+3/+2) at 1.07 eV and the level (+2/0) at 1.41 eV. In mid-gap the formation energy came out at 6.86 eV.", "The size correction reaches 5.2 eV, so the energy at a charge of −3, −4 and −5 is less sure. The level (−3/−5) lies inside r²SCAN's own conduction band, and would leave the gap if it moved with that edge to HSE06's. The charge −2 is stable by only 0.03 eV, which is within this method's error, so it may not be stable at all. Only the nearest neighbours are listed, so longer bonds may be left out. In such a compound of Nb, HSE06's gap may be too wide as well as too narrow, and the levels' depths err with it. The edges' error also passes into the formation energies of charged states, and of those with a shallow or localised carrier."], "on_the_method": {"known_error": "This sort of defect wasn't checked systematically, but donors' levels deeper than 0.1 eV were 0.4 eV from measured ones on average, and anion vacancies' 0.6 eV; formation energies were 0.5 eV off for Schottky and Frenkel pairs, nearly all in halides, and a like calculation of neutral oxygen vacancies was 0.8 eV off."}}, "run_times": {"this_property": ["Our DFT code, r²SCAN single point (18 atoms, 48 k-points): 11 s on 4 vCPUs (AMD EPYC).", "Our DFT code, HSE06 single point (18 atoms, 32 k-points): 29 s on 16 vCPUs (AMD EPYC).", "Our DFT code, r²SCAN single point with band energies (18 atoms, 75 k-points, bands at 4 k-points): 9 s on 4 vCPUs (AMD EPYC).", "Our DFT code, r²SCAN DFPT Γ-point phonons, permittivity and Born charges with their ground state (18 atoms, 48 k-points, further k-points of its own for the field's response): 33 s on 16 vCPUs (AMD EPYC).", "pydefect, finite-size charge corrections, 92 runs: 2 to 4 s each on 4 vCPUs, summing to 3.8 min.", "Its runs, timed or not, include those on the perfect crystal, and any on an element, but not those behind its hull of competing phases."]}}